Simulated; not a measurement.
{"formula": "Ba3CaZn3", "space_group": "Cmcm", "property": "optical response and colour of a metal", "method": {"name": "r²SCAN", "program": "dft", "known_error": "In our tests on 21 metals, its reflectance near 633 nm missed the measured one by 4 percentage points in the median, but by 19 to 28 in copper, TiN and AuAl₂, and in an earlier test by 38 in VN."}, "notes": ["The spectrum is that of independent particles, without local fields or spin–orbit coupling. The free electrons' damping isn't calculated, but taken as 0.1 eV. The transitions between bands are smeared by 0.1 eV, and their lifetimes, which would smooth peaks and dips, are left out.", "A reflectance is a flat surface's at normal incidence, and the colour is that of its mirror reflection in daylight. They and ε are means over polarisations. The film is free-standing and has that mean ε, and the sunlight is AM1.5G. The sphere is far smaller than the wavelength, and a value for a range is a mean over photon energy.", "The lowest plasmon is taken as the first energy at which ε₁ rises through zero with an ε₂ under 2, or under 5 if that zero is sharp. The strongest peak of energy loss can lie far higher. Over 8 eV ε₁ often grazes zero, so the plasmon can be many eV wide, and another zero could have counted. Its energy hasn't been tested against measurement."], "structure": {"cell": {"a": 4.34, "b": 12.414, "c": 19.05}, "sites": [["Ba", "4c", 0, 0.0033, 0.25], ["Ba", "8f", 0, 0.2735, 0.6133], ["Ca", "4a", 0, 0, 0], ["Zn", "4c", 0, 0.2988, 0.25], ["Zn", "8f", 0, 0.4311, 0.1144]], "relaxed_in": "r²SCAN", "starting_structure": "a calculated one from the Alexandria database"}, "values": {"unscreened_plasma_energy_of_free_electrons_eV": 2.27, "least_unscreened_plasma_energy_over_polarisations_eV": 1.88, "polarisation_of_plasmon_and_onset": "along b", "lowest_plasmon_eV": 8.73, "interband_onset_eV": null, "reflectance_percent": {"450 nm": 57, "550 nm": 61, "633 nm": 65, "650 nm": 66}, "permittivity_at_633_nm": {"ε1": -8.8, "ε2": 9.2}, "interband_ε2": {"0.5 eV": 75, "0.75 eV": 49, "1 eV": 33, "1.25 eV": 24, "1.5 eV": 18, "2 eV": 8.8, "3 eV": 4.0, "5 eV": 3.3}, "plasmonic_quality_−ε1/ε2_at_633_nm": 0.95, "colour_CIELAB": {"L*": 83, "a*": 0, "b*": 5, "C*": 5}, "sunlight_absorbed_by_an_opaque_piece_percent": 36, "daylight_through_a_10_nm_film_percent": 45, "width_of_hyperbolic_range_eV": 0.0, "absorption_of_a_small_sphere_in_water_um2_per_um3": {"400 to 700 nm": 42, "700 to 1350 nm": 6.3}, "mean_interband_ε2_from_800_to_2500_nm": 37}, "ground_state": {"method": "r²SCAN", "program": "dft", "energy_above_hull_meV_per_atom": 85, "magnetic_order": "none"}, "notes_on_the_results": {"notes": ["The free electrons' plasma energy is 2.27 eV (2.4 along a, 2.5 along b and 1.9 along c). The plasmon is given for light polarised along b, where the crystal conducts best. With the transitions between bands, the lowest plasmon lies at 8.73 eV, where that polarisation's ε₁ rises through zero and ε₂, with the free electrons' part, is 0.77. By axis, the lowest plasmons are: 7.97 eV along a, none under 8 eV along b and 7.46 eV along c.", "For light polarised along b, the ε₂ of the transitions between bands is already over 1 at 0.3 eV, the lowest energy that is looked at, so no onset is given. A clear window, in which it stays under 1 just above the plasmon, is looked for only where the plasmon lies under 5 eV.", "At 633 nm, by axis, ε is −11 + 9.3i along a, −10 + 11i along b and −4.9 + 7.3i along c. Depending on the polarisation, it reflects 71% along a, 68% along b and 56% along c, a contrast of 16 points by the unrounded values.", "Between 0.5 and 5 eV, a small sphere of it in water absorbs with its most prominent peak at 2.91 eV, where its cross-section for each volume is 81 μm² per μm³ and ε is −3.2 + 3.1i for the polarisation that absorbs most. By 5 eV that cross-section has risen further, to 118. The sphere's plasmon needs ε₁ near −3.5 and a small ε₂.", "From 7.46 eV to 7.70 eV, ε₁ is negative for one polarisation and positive for another. But to count as hyperbolic it has to be larger in size than ε₂ in both, and no such range is 0.05 eV wide. Within that stretch it comes nearest at 7.56 eV, where ε is −0.15 + 1.1i along a, −0.08 + 1.1i along b and 0.07 + 1.2i along c."]}, "run_times": {"this_property": ["r²SCAN single point with independent-particle optics (14 atoms, 120 k-points, 60-point k-mesh for the optics, 254 bands, k·p interpolation between the k-points): 4.5 min on 4 vCPUs (AMD EPYC)."]}}